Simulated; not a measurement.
{"formula": "NaIn5I6", "space_group": "C2/m", "property": "electric field gradients and quadrupole couplings", "method": {"name": "r²SCAN+rVV10", "program": "dft", "known_error": "In our tests on 74 crystals, 83 quadrupole couplings of various elements lay typically 10% from the measured ones, and within 25% four times in five, though small ones can be far off."}, "notes": ["The gradients are for atoms at rest. Vzz is the tensor's principal value of largest size. A coupling is the size of eQVzz/h, for the isotope's tabulated quadrupole moment Q (Stone, IAEA, INDC(NDS)-0833, 2021). A site's number counts its element's sites in the structure's order.", "Spin–orbit coupling is left out, which can move the gradients at and beside In and I. In our tests it moved some heavy elements' by next to nothing, and Bi's in Bi₂Se₃ by over half.", "The remaining notes are on the crystal's structure and ground state.", "The gap of a halide in r²SCAN+rVV10 is typically 25 to 35% too narrow, by our tests."], "caution": "Some of these results are doubtful; see the notes after them.", "values": {"sites": {"Na": {"Vzz_1e21_V_per_m2": 0.26, "asymmetry": 0.11, "isotope": "23Na", "quadrupole_coupling_size_MHz": 0.645, "highest_NQR_line_MHz": 0.323}, "In1": {"Vzz_1e21_V_per_m2": 2.16, "asymmetry": 0.94, "isotope": "115In", "quadrupole_coupling_size_MHz": 40.3, "highest_NQR_line_MHz": 6.21}, "In2": {"Vzz_1e21_V_per_m2": -0.75, "asymmetry": 0.55, "isotope": "115In", "quadrupole_coupling_size_MHz": 13.9, "highest_NQR_line_MHz": 2.27}, "In3": {"Vzz_1e21_V_per_m2": -1.05, "asymmetry": 0.82, "isotope": "115In", "quadrupole_coupling_size_MHz": 19.6, "highest_NQR_line_MHz": 3.08}, "I1": {"Vzz_1e21_V_per_m2": -5.26, "asymmetry": 0.02, "Vzz_axis": "along its bonds to In and Na", "isotope": "127I", "quadrupole_coupling_size_MHz": 87.6, "highest_NQR_line_MHz": 26.3}, "I2": {"Vzz_1e21_V_per_m2": -6.14, "asymmetry": 0.17, "Vzz_axis": "along its bonds to In and Na", "isotope": "127I", "quadrupole_coupling_size_MHz": 102, "highest_NQR_line_MHz": 30.5}}}, "structure": {"cell": {"a": 8.425, "b": 14.239, "c": 8.345, "beta": 108.82}, "sites": [["Na", "2a", 0, 0, 0], ["In", "2d", 0, 0.5, 0.5], ["In", "4g", 0, 0.3354, 0], ["In", "4h", 0, 0.1713, 0.5], ["I", "4i", 0.2297, 0, 0.7447], ["I", "8j", 0.2332, 0.158, 0.2333]], "relaxed_in": "r²SCAN+rVV10", "starting_structure": "a calculated one from the Alexandria database"}, "ground_state": {"method": "r²SCAN+rVV10", "program": "dft", "energy_above_hull_meV_per_atom": 57, "magnetic_order": "none"}, "notes_on_the_results": {"notes": ["By Löwdin's projections, I1's p orbital along the axis of Vzz holds 1.82 electrons, and the two across it 1.72 each on average; I2's p orbital along the axis of Vzz holds 1.82 electrons, and the two across it 1.73 each on average. These counts move charge from anions to cations, so they compare only between sites with like neighbours, and to about 0.03 electron. In our tests an imbalance of under 0.2 electron followed the gradient poorly.", "Where the asymmetry is near 1, Vzz's sign and axis say little."]}, "run_times": {"this_property": ["r²SCAN+rVV10 single point with electric field gradients (12 atoms, 84 k-points): 9 s on 16 vCPUs (Intel Xeon).", "r²SCAN+rVV10 single point (12 atoms, 84 k-points): 18 s on 16 vCPUs (Intel Xeon).", "Together these used 7.2 vCPU-minutes."]}}